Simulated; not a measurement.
{"formula": "CaYGaGe", "space_group": "Amm2", "property": "relaxed structure and formation energy", "method": {"name": "r²SCAN", "program": "dft", "known_error": "On alloys and other crystals with few anions or none in our tests, it missed measured formation enthalpies by 0.05 eV per atom and volumes by 1.5% on average. Its competing phases and elements may have used any of our builds. Put on one zero, their energies agreed within 0.13 meV per atom in nine of ten, but about one magnetic run in fifty ended in another state."}, "notes": ["A learned potential took the relaxation's first steps, and DFT finished it. No distortion of lower symmetry was looked for, except any that an order of spins or orbitals brings, so the crystal may be unstable against one.", "The hull is built from a list of measured and predicted phases of these elements, in the same method. Most of those were relaxed by a learned potential and then loosely by DFT, which in a few left the potential's cell as it was.", "In our tests the cohesive energies of 22 transition metals missed by 0.4 eV per atom on average, and a compound carries its elements' errors in proportion.", "The states at the Fermi level are averaged over about 0.1 eV.", "Our list of phases has no other structure of this formula, so none was compared."], "caution": "Some of these results are doubtful; see the notes after them.", "structure": {"cell": {"a": 4.039, "b": 4.398, "c": 10.843}, "sites": [["Ca", "2a", 0, 0, 0], ["Y", "2b", 0.5, 0, 0.277], ["Ga", "2b", 0.5, 0, 0.5661], ["Ge", "2a", 0, 0, 0.7178]], "relaxed_in": "r²SCAN", "before_relaxation": {"source": "a calculated one from the Alexandria database", "space_group": "Amm2", "cell": {"a": 4.06, "b": 4.402, "c": 10.914}, "sites": [["Ca", "2a", 0, 0, 0], ["Y", "2b", 0.5, 0, 0.2777], ["Ga", "2b", 0.5, 0, 0.5653], ["Ge", "2a", 0, 0, 0.7195]]}}, "values": {"formation_energy_eV_per_atom": -0.77, "energy_above_hull_meV_per_atom": 42, "cohesive_energy_eV_per_atom": 4.0, "band_gap_eV": 0.0, "states_at_fermi_level_per_eV_per_atom": 0.51, "unenhanced_sommerfeld_coefficient_mJ_per_K2_per_mol_of_atoms": 1.2, "density_g_per_cm3": 4.68, "volume_Å3_per_atom": 24.08, "magnetic_order": "ferromagnetic", "kind_of_order_is_decided_in_this_method": false, "net_moment_μB_per_formula_unit": 0.25, "dimensions_of_bonding": 3, "is_polar": true, "nearest_neighbours_Å": {"Ga–Ge": 2.61, "Y–Ge": 3.05, "Ca–Ge": 3.06}, "neighbours": {"Ca": "3 Ge (1 at 3.06 and 2 at 3.23 Å), 4 Ga at 3.07 Å and 6 Y (2 at 3.62 and 4 at 3.84 Å)", "Y": "4 Ge at 3.05 Å, 3 Ga (1 at 3.13 and 2 at 3.17 Å) and 6 Ca (2 at 3.62 and 4 at 3.84 Å)", "Ga": "2 Ge at 2.61 Å (102° apart), 4 Ca at 3.07 Å and 3 Y (1 at 3.13 and 2 at 3.17 Å)", "Ge": "2 Ga at 2.61 Å (102° apart), 4 Y at 3.05 Å and 3 Ca (1 at 3.06 and 2 at 3.23 Å)"}, "lowest_mixture_of_other_formulas": [{"formula": "Ca2GaGe", "space_group": "Amm2", "share_of_atoms": 0.333, "formation_energy_eV_per_atom": -0.7, "structure_is_by_analogy": true}, {"formula": "Y4Ge3", "space_group": "I-43d", "share_of_atoms": 0.292, "formation_energy_eV_per_atom": -1.013, "structure_is_by_analogy": true}, {"formula": "YGa2", "space_group": "P6/mmm", "share_of_atoms": 0.25, "formation_energy_eV_per_atom": -0.773, "structure_is_from": "the Materials Project"}, {"formula": "Ca2Ge", "space_group": "Pnma", "share_of_atoms": 0.125, "formation_energy_eV_per_atom": -0.723, "structure_is_from": "the Materials Project"}], "energy_above_that_mixture_meV_per_atom": 42}, "notes_on_the_results": {"notes": ["The formation energy is relative to fcc Ca, hcp Y (ferromagnetic in r²SCAN, unlike the real metal; the moments lower that metal by about 40 meV per Y atom), α-Ga and diamond Ge.", "The magnetic order is undecided, since the lowest states are too close to rank with confidence. DFT often gives a metal weak moments that the real one lacks, so this one's may not be real."]}, "run_times": {"relaxation_and_ground_state": ["The learned potential PET-MAD, first guess at the structure, which DFT may not use (4 atoms): 11 s on 4 vCPUs (AMD EPYC).", "r²SCAN single point, 8 runs: from 7 s (4 atoms, 336 k-points, light settings) to 29 s (8 atoms, 168 k-points, spin-polarised, light settings) on 4 vCPUs (AMD EPYC), summing to 2.2 min.", "r²SCAN single point (8 atoms, 192 k-points, spin-polarised, light settings): 11 s on 16 vCPUs (AMD EPYC).", "r²SCAN relaxation, 3 runs (4 atoms): from 20 s (400 k-points, spin-polarised, 6 steps) to 63 s (2,160 k-points, spin-polarised, 6 steps) on 16 vCPUs (AMD EPYC), summing to 1.7 min.", "r²SCAN single point with band energies (4 atoms, 2,160 k-points, bands at 347 k-points, spin-polarised): 25 s on 16 vCPUs (AMD EPYC).", "Together these used 47 vCPU-minutes."]}}